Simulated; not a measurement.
{"formula": "Lu2TiO5", "space_group": "C2/c", "property": "infrared spectrum", "method": {"name": "r²SCAN, from the harmonic vibrations at Γ and the Born charges", "program": "dft", "known_error": "In our tests of r²SCAN on 200 measured infrared and Raman lines of 41 crystals, half of the frequencies were within 1.6% and nine in ten within 7%, soft ones worst, but no intensity was compared with a measurement."}, "notes": ["By symmetry, the optical modes are 10Ag + 11Bg, seen in Raman spectra alone; and 12Au + 12Bu, seen in infrared spectra alone.", "Only a few kinds of bond are examined in naming a mode's motion, so it may also stretch others.", "The lines are at their harmonic, transverse frequencies, and a negative one is imaginary. Stability away from Γ wasn't calculated. Intensities are areas, averaged over directions and for a mole of the formula as it's written. A relative one has the largest as 100, and is null where symmetry forbids the line. Brackets give the direction of the field that is absorbed. Only the main shares of the kinetic energy are given.", "The remaining notes are on the crystal's structure and ground state.", "In a wide-gap oxide of Ti, V, Nb, Ta, Mo or W, the gap in r²SCAN is typically 0 to 15% below the measured edge of absorption, by our tests."], "caution": "Some of these results are doubtful; see the notes after them.", "structure": {"cell": {"a": 11.428, "b": 5.192, "c": 7.387, "beta": 113.73}, "sites": [["Lu", "8f", 0.1395, 0.489, 0.2552], ["Ti", "4a", 0, 0, 0], ["O", "4e", 0, 0.169, 0.25], ["O", "8f", 0.0741, 0.3188, 0.9584], ["O", "8f", 0.1704, 0.1501, 0.6405]], "relaxed_in": "r²SCAN", "starting_structure": "a calculated one from the Alexandria database"}, "values": {"infrared_active_lines": 24, "strongest_line_cm-1": null, "as_calculated_for_the_unstable_structure": {"strongest_line_cm-1": 446, "its_intensity_km_per_mol": 1458, "total_intensity_km_per_mol": 9981, "highest_polar_longitudinal_frequency_cm-1": 735, "lines": [{"frequency_cm-1": -121, "symmetry": "Bu (⊥ b)", "relative_intensity": 83, "raman_active": false, "kinetic_energy": "Ti 83%", "motion": "stretches Ti–O"}, {"frequency_cm-1": 70, "symmetry": "Ag", "relative_intensity": null, "raman_active": true, "kinetic_energy": "Lu 92%"}, {"frequency_cm-1": 83, "symmetry": "Bg", "relative_intensity": null, "raman_active": true, "kinetic_energy": "Lu 77%, O 23%"}, {"frequency_cm-1": 109, "symmetry": "Au (∥ b)", "relative_intensity": 8, "raman_active": false, "kinetic_energy": "Lu 74%, O 24%"}, {"frequency_cm-1": 119, "symmetry": "Bu (⊥ b)", "relative_intensity": 8, "raman_active": false, "kinetic_energy": "Lu 85%"}, {"frequency_cm-1": 120, "symmetry": "Bg", "relative_intensity": null, "raman_active": true, "kinetic_energy": "Lu 85%"}, {"frequency_cm-1": 123, "symmetry": "Ag", "relative_intensity": null, "raman_active": true, "kinetic_energy": "Lu 98%"}, {"frequency_cm-1": 135, "symmetry": "Au (∥ b)", "relative_intensity": 5, "raman_active": false, "kinetic_energy": "Lu 61%, Ti 25%"}, {"frequency_cm-1": 152, "symmetry": "Bu (⊥ b)", "relative_intensity": 20, "raman_active": false, "kinetic_energy": "O 76%, Lu 18%"}, {"frequency_cm-1": 159, "symmetry": "Au (∥ b)", "relative_intensity": 21, "raman_active": false, "kinetic_energy": "O 60%, Lu 38%"}, {"frequency_cm-1": 173, "symmetry": "Bg", "relative_intensity": null, "raman_active": true, "kinetic_energy": "Lu 93%"}, {"frequency_cm-1": 176, "symmetry": "Ag", "relative_intensity": null, "raman_active": true, "kinetic_energy": "Lu 92%"}, {"frequency_cm-1": 200, "symmetry": "Bu (⊥ b)", "relative_intensity": 32, "raman_active": false, "kinetic_energy": "O 73%, Lu 19%"}, {"frequency_cm-1": 218, "symmetry": "Au (∥ b)", "relative_intensity": 23, "raman_active": false, "kinetic_energy": "O 72%, Ti 15%"}, {"frequency_cm-1": 234, "symmetry": "Bg", "relative_intensity": null, "raman_active": true, "kinetic_energy": "O 62%, Lu 38%"}, {"frequency_cm-1": 251, "symmetry": "Ag", "relative_intensity": null, "raman_active": true, "kinetic_energy": "O 95%"}, {"frequency_cm-1": 270, "symmetry": "Bu (⊥ b)", "relative_intensity": 13, "raman_active": false, "kinetic_energy": "Ti 50%, O 41%"}, {"frequency_cm-1": 297, "symmetry": "Au (∥ b)", "relative_intensity": 76, "raman_active": false, "kinetic_energy": "O 49%, Ti 29%, Lu 21%"}, {"frequency_cm-1": 303, "symmetry": "Bg", "relative_intensity": null, "raman_active": true, "kinetic_energy": "O 99%"}, {"frequency_cm-1": 308, "symmetry": "Bu (⊥ b)", "relative_intensity": 9, "raman_active": false, "kinetic_energy": "Ti 59%, O 36%"}, {"frequency_cm-1": 326, "symmetry": "Au (∥ b)", "relative_intensity": 5, "raman_active": false, "kinetic_energy": "Ti 66%, O 33%"}, {"frequency_cm-1": 348, "symmetry": "Ag", "relative_intensity": null, "raman_active": true, "kinetic_energy": "O 93%"}, {"frequency_cm-1": 361, "symmetry": "Bu (⊥ b)", "relative_intensity": 71, "raman_active": false, "kinetic_energy": "O 83%"}, {"frequency_cm-1": 369, "symmetry": "Au (∥ b)", "relative_intensity": 13, "raman_active": false, "kinetic_energy": "Ti 70%, O 22%"}, {"frequency_cm-1": 384, "symmetry": "Au (∥ b)", "relative_intensity": 76, "raman_active": false, "kinetic_energy": "Ti 52%, O 40%", "motion": "stretches Ti–O"}, {"frequency_cm-1": 387, "symmetry": "Bu (⊥ b)", "relative_intensity": 43, "raman_active": false, "kinetic_energy": "O 76%, Ti 24%"}, {"frequency_cm-1": 393, "symmetry": "Ag", "relative_intensity": null, "raman_active": true, "kinetic_energy": "O 97%"}, {"frequency_cm-1": 405, "symmetry": "Bg", "relative_intensity": null, "raman_active": true, "kinetic_energy": "O 100%"}, {"frequency_cm-1": 426, "symmetry": "Au (∥ b)", "relative_intensity": 1, "raman_active": false, "kinetic_energy": "O 92%"}, {"frequency_cm-1": 439, "symmetry": "Bg", "relative_intensity": null, "raman_active": true, "kinetic_energy": "O 100%"}, {"frequency_cm-1": 446, "symmetry": "Bu (⊥ b)", "relative_intensity": 100, "raman_active": false, "kinetic_energy": "O 67%, Ti 31%", "motion": "stretches Ti–O"}, {"frequency_cm-1": 460, "symmetry": "Ag", "relative_intensity": null, "raman_active": true, "kinetic_energy": "O 99%"}, {"frequency_cm-1": 464, "symmetry": "Bu (⊥ b)", "relative_intensity": 24, "raman_active": false, "kinetic_energy": "O 98%"}, {"frequency_cm-1": 479, "symmetry": "Au (∥ b)", "relative_intensity": 1, "raman_active": false, "kinetic_energy": "O 90%", "motion": "stretches Ti–O"}, {"frequency_cm-1": 482, "symmetry": "Bg", "relative_intensity": null, "raman_active": true, "kinetic_energy": "O 100%", "motion": "stretches Ti–O"}, {"frequency_cm-1": 516, "symmetry": "Bu (⊥ b)", "relative_intensity": 24, "raman_active": false, "kinetic_energy": "O 97%"}, {"frequency_cm-1": 516, "symmetry": "Ag", "relative_intensity": null, "raman_active": true, "kinetic_energy": "O 98%"}, {"frequency_cm-1": 527, "symmetry": "Au (∥ b)", "relative_intensity": 12, "raman_active": false, "kinetic_energy": "O 94%"}, {"frequency_cm-1": 533, "symmetry": "Bg", "relative_intensity": null, "raman_active": true, "kinetic_energy": "O 98%"}, {"frequency_cm-1": 545, "symmetry": "Ag", "relative_intensity": null, "raman_active": true, "kinetic_energy": "O 99%"}, {"frequency_cm-1": 569, "symmetry": "Bg", "relative_intensity": null, "raman_active": true, "kinetic_energy": "O 99%"}, {"frequency_cm-1": 615, "symmetry": "Bu (⊥ b)", "relative_intensity": 7, "raman_active": false, "kinetic_energy": "O 98%"}, {"frequency_cm-1": 643, "symmetry": "Au (∥ b)", "relative_intensity": 9, "raman_active": false, "kinetic_energy": "O 92%"}, {"frequency_cm-1": 686, "symmetry": "Ag", "relative_intensity": null, "raman_active": true, "kinetic_energy": "O 100%", "motion": "stretches Ti–O"}, {"frequency_cm-1": 719, "symmetry": "Bg", "relative_intensity": null, "raman_active": true, "kinetic_energy": "O 99%", "motion": "stretches Ti–O"}]}}, "ground_state": {"method": "r²SCAN", "program": "dft", "energy_above_hull_meV_per_atom": 65, "magnetic_order": "none"}, "notes_on_the_results": {"notes": ["The second strongest line, at 121i cm⁻¹, is 83% as strong as the strongest, so a small error could make them change places. No line or strength counts as a value, since the structure is unstable.", "The Born charges, as means over directions and each element's atoms, are 3.79 for Lu, 5.76 for Ti and −2.67 for O. A line's dipole needn't follow from the mean Born charges, since their principal values run from −4.14 to −1.41 for O.", "An imaginary frequency means that in r²SCAN the crystal would distort along that vibration. Moving the atoms along the vibration at 121i cm⁻¹ would lower the space group to Cc.", "The remaining notes are on the crystal's structure and ground state.", "The crystal lies 65 meV per atom above another structure of this formula, one from the Materials Project in space group Pnma."]}, "run_times": {"this_property": ["r²SCAN DFPT Γ-point phonons, permittivity and Born charges with their ground state (16 atoms, 60 k-points, further k-points of its own for the field's response): 51 s on 16 vCPUs (Intel Xeon)."]}}